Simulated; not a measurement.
{"material": "amorphous SiO₂/largely crystalline HfO₂ with an oxide layer of 75% V and 25% Dy", "family": "dipole layers between amorphous silica and largely crystalline hafnia", "design": {"dopant": "V", "codopant": "Dy", "share": 25}, "added_cations_1e14_per_cm2": {"Dy": 1.81, "V": 5.44}, "method": "Learned potentials made this structure. NEP89 quenched the two films, and PET-MAD relaxed them, and then, with every mass set to 25 u, melted the middle of the stack at 5000 K, held it at 3200 K for 4.5 ps, cooled it to 1400 K in 9 ps and then to 100 K, and relaxed it. r²SCAN in our DFT code at 500 eV (PAW, Γ point, dipole correction) then relaxed it for up to 12 steps, towards 0.12 eV/Å. Atoms tagged 0 stayed where the potentials put them, and those tagged 2 moved as one body. The undoped stacks' and crystalline oxides' values were calculated beforehand in our DFT code, with the same PAW files. A threshold shift is the vacuum step of a blank, which is the same stack with a layer of HfO₂, less this stack's. The learned potential is poor for open 4f shells, so it melted Y in place of Dy, and only the DFT relaxation tells the two apart. There Dy is trivalent, with its 4f electrons held in the core, so their levels are left out of the gap.", "check_against_measurements": "This method missed its check: for six elements, differences between mean shifts were 0.32 V off, where 0.25 was allowed and predicting no change gives 0.44. That supports a large change's direction, and not its size. The other quantities are unchecked. Measured with Dy alone, in other stacks: about −0.25 V from a 1 nm cap, of which an unknown share reached the interface (Van Elshocht et al., Journal of Vacuum Science and Technology B 27, 209, 2009). No measured shift was compared for V.", "limits": "There is no silicon channel, gate metal or fixed charge, and the layer was put at the interface by hand. The potentials have no explicit long-range electrostatics. PET-MAD's energies favour large dipoles more than r²SCAN's do, so it probably exaggerates differences between layers. The slab's free faces can set its gap. The melt's height is fixed by an assumed volume for each oxide, which the added thickness mostly repeats.", "note": "This is one small glass. Its step scatters from glass to glass by 0.6 to 1.2 V, depending on the layer, so only the mean of many is a prediction. A state's shares are as our DFT code divides it among the atoms, and another division would give other shares.", "caution": "Some of these results are doubtful; see the notes after them.", "zero_of_the_shifts": "The blank only adds HfO₂ to HfO₂, which should shift nothing, yet its vacuum step lies 0.26 ± 0.05 V from that of the stack with no layer, for an unknown cause. So the zero of these shifts is unsure by about that much, and those from the blank were mostly more negative than the measured ones. This layer's mean shift is negative from the blank and positive from the stack with no layer, so the calculation doesn't show which way it moves a threshold.", "threshold_shift_of_all_cells_V": {"mean": -0.246, "standard_error": 0.07, "cells": 124, "mean_from_the_stack_with_no_layer": 0.017}, "r2SCAN": {"vacuum_step_hafnia_less_silica_eV": -1.716, "slab_gap_eV": 1.936, "highest_filled_state_shares": {"Si": 0.0, "O": 0.95, "Hf": 0.04, "V": 0.01, "Dy": 0.0}, "lowest_empty_state_shares": {"Si": 0.01, "O": 0.26, "Hf": 0.03, "V": 0.71, "Dy": 0.0}, "threshold_shift_V": -0.589, "largest_force_left_eV_per_angstrom": 0.108, "dopants": {"Dy": {"effective_coordination_number": 4.95, "oxygen_bond_angstrom": 2.218, "share_of_its_oxygens_on_Si": 0.56, "share_of_its_oxygens_on_Hf": 0.44}, "V": {"effective_coordination_number": 4.09, "oxygen_bond_angstrom": 1.736, "share_of_its_oxygens_on_Si": 0.28, "share_of_its_oxygens_on_Hf": 0.6}}, "Si_O_Si_bridges": 42, "oxygens_on_one_Si": 12, "O_O_bonds": 0}, "structure_from_the_learned_potentials": {"cell_angstrom": [10.5, 10.5, 30.0], "elements": "Si O Si Si Si O O Si O O Si O O O O O Si O Si O O O O Si O Si Si O O O O Si O O O Si Si Si O O O Si Si Si Si O Si O O O O O O Si O O Si O O O O O O O O O Si O O Si O O Hf Hf O O O O Hf O Hf O O O O O O O Hf O O O O Hf Hf O O O Hf Hf O O Hf Hf O O O Hf O O O O O O O Hf Hf O Hf O O O O O O O O Hf O Hf O Hf Hf O O Hf O Hf O Hf O Hf Hf O O V O V V O V O O O O O O Dy O O O O Dy O O O O V V O", "tags": "00010100000110000111010101100011010000111011011010101100001101001110101121222121112211121121222212212221221122112221221111221112121121122122111111111111111111111111111111", "positions_angstrom": [[4.517, 4.554, 6.278], [3.075, 4.313, 6.972], [4.161, 9.939, 6.296], [8.273, 7.026, 12.084], [8.043, 7.101, 6.361], [6.313, 1.901, 11.942], [4.951, 3.144, 5.622], [3.866, 0.668, 8.776], [1.1, 3.578, 8.639], [8.564, 9.489, 8.727], [5.426, 1.963, 6.639], [8.262, 0.338, 11.01], [8.122, 1.092, 13.622], [9.339, 2.092, 8.367], [1.422, 2.11, 6.531], [8.844, 5.83, 5.765], [1.598, 0.598, 7.112], [8.663, 7.45, 13.626], [3.395, 0.945, 11.707], [8.314, 8.21, 11.011], [9.036, 8.365, 6.423], [5.427, 4.365, 11.757], [6.899, 2.22, 7.205], [9.981, 5.112, 16.492], [2.257, 0.732, 8.59], [5.509, 5.891, 11.274], [8.939, 9.528, 10.32], [7.51, 6.721, 7.859], [4.508, 1.939, 7.993], [8.569, 0.456, 6.47], [2.144, 8.503, 11.856], [1.031, 9.732, 11.9], [5.689, 4.797, 7.385], [3.701, 2.492, 12.065], [2.621, 10.382, 6.076], [6.006, 6.187, 8.158], [9.541, 4.578, 6.48], [8.461, 1.982, 6.986], [4.051, 6.593, 11.392], [5.868, 5.985, 9.722], [0.029, 9.521, 10.625], [9.264, 9.726, 7.26], [5.197, 2.956, 12.468], [3.175, 7.426, 12.474], [1.624, 3.633, 7.086], [4.198, 0.575, 10.338], [7.32, 0.658, 12.283], [5.227, 0.574, 5.824], [6.733, 6.511, 12.142], [0.638, 4.596, 6.221], [8.615, 1.944, 16.16], [5.017, 7.252, 7.437], [1.838, 0.626, 11.58], [5.1, 9.537, 13.383], [9.304, 4.631, 8.114], [4.519, 5.859, 5.288], [5.155, 7.275, 5.81], [0.322, 10.137, 7.304], [8.799, 3.857, 13.081], [4.008, 0.115, 12.939], [6.736, 7.377, 5.426], [2.317, 6.362, 13.356], [4.384, 8.617, 5.389], [4.37, 9.854, 7.935], [0.29, 9.898, 13.302], [9.824, 3.58, 10.59], [9.818, 4.403, 11.997], [8.979, 3.137, 5.964], [5.615, 9.707, 14.904], [10.008, 3.449, 8.999], [5.427, 3.07, 14.091], [9.396, 5.938, 11.642], [3.668, 2.869, 23.192], [4.008, 3.734, 19.242], [8.912, 1.458, 22.707], [3.671, 1.497, 24.667], [1.921, 3.987, 22.89], [3.484, 0.03, 20.894], [0.17, 2.873, 23.188], [8.956, 9.223, 15.776], [5.568, 1.34, 20.643], [0.106, 0.31, 20.56], [5.417, 1.459, 22.706], [3.666, 6.757, 24.638], [0.233, 4.621, 17.825], [8.07, 5.843, 18.898], [7.203, 2.545, 21.135], [1.924, 9.244, 22.878], [5.227, 6.608, 20.549], [2.897, 3.904, 14.628], [7.169, 4.318, 24.711], [1.731, 3.05, 19.345], [3.666, 4.315, 24.712], [0.172, 8.127, 23.158], [5.417, 5.465, 24.276], [8.917, 3.984, 22.896], [7.21, 10.454, 20.999], [3.675, 9.553, 24.696], [8.922, 0.203, 24.284], [7.09, 9.297, 19.358], [5.417, 3.985, 22.9], [0.171, 4.318, 24.705], [7.172, 8.124, 23.163], [4.332, 2.992, 15.946], [0.168, 6.757, 24.63], [5.414, 6.712, 22.684], [5.934, 1.421, 16.574], [1.89, 6.638, 20.551], [5.426, 9.242, 22.881], [1.921, 6.717, 22.68], [5.711, 2.654, 19.04], [5.4, 8.013, 19.167], [7.166, 1.499, 24.668], [0.173, 9.555, 24.696], [0.171, 1.498, 24.658], [8.982, 6.917, 20.345], [3.673, 8.125, 23.16], [7.166, 6.758, 24.639], [8.869, 1.323, 20.59], [3.58, 7.874, 20.994], [9.158, 2.909, 19.031], [5.496, 5.243, 19.1], [8.913, 6.714, 22.681], [7.176, 9.554, 24.702], [3.453, 5.294, 20.532], [3.802, 2.585, 20.946], [0.288, 7.786, 21.014], [1.92, 5.465, 24.269], [3.59, 1.138, 15.526], [7.166, 2.871, 23.193], [0.031, 2.79, 21.072], [6.721, 5.678, 17.447], [8.919, 5.465, 24.271], [2.602, 7.27, 18.648], [7.114, 7.594, 20.996], [5.424, 0.203, 24.285], [1.925, 1.461, 22.705], [7.514, 2.341, 17.753], [8.921, 9.242, 22.879], [1.924, 0.203, 24.282], [3.429, 4.564, 17.376], [1.84, 1.2, 20.56], [3.7, 9.302, 19.319], [8.433, 4.607, 16.456], [3.812, 9.685, 17.126], [5.443, 10.233, 16.525], [0.316, 4.567, 15.195], [8.728, 7.641, 15.374], [3.254, 6.311, 17.175], [7.307, 7.092, 16.058], [2.637, 0.757, 16.984], [6.434, 9.786, 12.506], [6.12, 3.881, 16.623], [0.851, 4.311, 12.678], [4.353, 8.114, 13.357], [8.84, 8.44, 19.178], [7.938, 0.711, 18.76], [9.855, 0.456, 14.916], [9.966, 6.731, 16.223], [6.631, 9.388, 17.239], [2.211, 0.155, 18.717], [5.294, 0.018, 19.123], [7.63, 3.149, 14.646], [0.21, 5.355, 20.269], [2.27, 6.364, 15.882], [3.401, 2.214, 17.678], [4.852, 6.655, 16.775], [0.172, 3.78, 19.452], [1.673, 4.918, 14.114], [1.112, 0.858, 16.341]]}, "structure_after_r2SCAN": {"cell_angstrom": [10.5, 10.5, 30.0], "elements": "Si O Si Si Si O O Si O O Si O O O O O Si O Si O O O O Si O Si Si O O O O Si O O O Si Si Si O O O Si Si Si Si O Si O O O O O O Si O O Si O O O O O O O O O Si O O Si O O Hf Hf O O O O Hf O Hf O O O O O O O Hf O O O O Hf Hf O O O Hf Hf O O Hf Hf O O O Hf O O O O O O O Hf Hf O Hf O O O O O O O O Hf O Hf O Hf Hf O O Hf O Hf O Hf O Hf Hf O O V O V V O V O O O O O O Dy O O O O Dy O O O O V V O", "tags": "00010100000110000111010101100011010000111011011010101100001101001110101121222121112211121121222212212221221122112221221111221112121121122122111111111111111111111111111111", "positions_angstrom": [[4.517, 4.554, 6.278], [3.075, 4.313, 6.972], [4.161, 9.939, 6.296], [8.155, 7.088, 12.07], [8.043, 7.101, 6.361], [6.189, 2.056, 11.841], [4.951, 3.144, 5.622], [3.866, 0.668, 8.776], [1.1, 3.578, 8.639], [8.564, 9.489, 8.727], [5.426, 1.963, 6.639], [8.105, 0.434, 10.928], [7.92, 1.172, 13.544], [9.339, 2.092, 8.367], [1.422, 2.11, 6.531], [8.844, 5.83, 5.765], [1.598, 0.598, 7.112], [8.588, 7.45, 13.616], [3.276, 1.049, 11.637], [8.241, 8.319, 11.061], [9.036, 8.365, 6.423], [5.279, 4.527, 11.834], [6.899, 2.22, 7.205], [9.732, 5.189, 16.367], [2.257, 0.732, 8.59], [5.397, 6.016, 11.252], [8.841, 9.616, 10.318], [7.51, 6.721, 7.859], [4.508, 1.939, 7.993], [8.569, 0.456, 6.47], [2.024, 8.64, 11.79], [0.921, 9.87, 11.865], [5.689, 4.797, 7.385], [3.566, 2.615, 11.908], [2.621, 10.382, 6.076], [6.006, 6.187, 8.158], [9.541, 4.578, 6.48], [8.461, 1.982, 6.986], [3.949, 6.748, 11.282], [5.843, 5.997, 9.721], [-0.078, 9.653, 10.606], [9.264, 9.726, 7.26], [5.037, 3.06, 12.396], [3.053, 7.55, 12.373], [1.624, 3.633, 7.086], [4.152, 0.581, 10.346], [7.147, 0.771, 12.184], [5.227, 0.574, 5.824], [6.591, 6.665, 12.136], [0.638, 4.596, 6.221], [8.332, 2.008, 16.088], [5.017, 7.252, 7.437], [1.72, 0.752, 11.506], [4.929, 9.664, 13.313], [9.304, 4.631, 8.114], [4.519, 5.859, 5.288], [5.155, 7.275, 5.81], [0.322, 10.137, 7.304], [8.697, 3.873, 13.034], [3.845, 0.272, 12.925], [6.736, 7.377, 5.426], [2.212, 6.469, 13.239], [4.384, 8.617, 5.389], [4.37, 9.854, 7.935], [0.179, 10.039, 13.265], [9.781, 3.594, 10.578], [9.692, 4.455, 11.953], [8.979, 3.137, 5.964], [5.428, 9.807, 14.837], [10.008, 3.449, 8.999], [5.215, 3.066, 14.029], [9.204, 5.962, 11.566], [3.353, 2.821, 23.064], [3.721, 3.734, 19.127], [8.596, 1.41, 22.579], [3.355, 1.448, 24.538], [1.606, 3.939, 22.762], [3.163, -0.004, 20.766], [-0.146, 2.824, 23.06], [8.742, 9.305, 15.705], [5.266, 1.318, 20.516], [-0.194, 0.274, 20.447], [5.102, 1.41, 22.578], [3.351, 6.708, 24.509], [-0.087, 4.572, 17.69], [7.789, 5.812, 18.755], [6.904, 2.517, 21.006], [1.608, 9.195, 22.75], [4.916, 6.594, 20.419], [2.715, 3.995, 14.545], [6.854, 4.269, 24.583], [1.43, 3.029, 19.207], [3.35, 4.266, 24.584], [-0.143, 8.078, 23.03], [5.102, 5.417, 24.148], [8.602, 3.936, 22.768], [6.89, 10.423, 20.895], [3.359, 9.504, 24.568], [8.606, 0.154, 24.156], [6.784, 9.266, 19.26], [5.101, 3.936, 22.772], [-0.144, 4.269, 24.577], [6.856, 8.075, 23.034], [4.095, 3.007, 15.839], [-0.147, 6.708, 24.502], [5.099, 6.664, 22.556], [5.638, 1.414, 16.524], [1.592, 6.622, 20.428], [5.111, 9.193, 22.753], [1.606, 6.668, 22.552], [5.414, 2.646, 18.938], [5.088, 8.001, 19.051], [6.851, 1.45, 24.54], [-0.142, 9.506, 24.568], [-0.144, 1.45, 24.529], [8.678, 6.888, 20.215], [3.358, 8.076, 23.032], [6.851, 6.709, 24.511], [8.576, 1.293, 20.477], [3.262, 7.853, 20.865], [8.845, 2.886, 18.93], [5.203, 5.245, 18.97], [8.598, 6.665, 22.553], [6.86, 9.505, 24.574], [3.137, 5.278, 20.4], [3.493, 2.561, 20.814], [-0.019, 7.745, 20.884], [1.605, 5.417, 24.141], [3.276, 1.206, 15.408], [6.851, 2.822, 23.065], [-0.26, 2.758, 20.941], [6.455, 5.71, 17.298], [8.603, 5.416, 24.143], [2.324, 7.26, 18.501], [6.806, 7.552, 20.863], [5.109, 0.154, 24.157], [1.609, 1.412, 22.577], [7.216, 2.321, 17.685], [8.606, 9.194, 22.751], [1.609, 0.154, 24.154], [3.166, 4.597, 17.248], [1.526, 1.182, 20.428], [3.382, 9.297, 19.181], [8.185, 4.739, 16.201], [3.525, 9.706, 16.979], [5.183, 10.231, 16.477], [0.127, 4.723, 15.085], [8.542, 7.708, 15.352], [3.008, 6.335, 17.04], [7.088, 7.169, 15.961], [2.35, 0.818, 16.872], [6.24, 9.919, 12.41], [5.888, 3.889, 16.537], [0.72, 4.461, 12.624], [4.206, 8.236, 13.279], [8.539, 8.418, 19.066], [7.628, 0.683, 18.67], [9.618, 0.544, 14.838], [9.757, 6.831, 16.275], [6.378, 9.361, 17.156], [1.911, 0.152, 18.58], [4.986, 0.004, 18.982], [7.427, 3.229, 14.556], [-0.082, 5.325, 20.123], [2.036, 6.398, 15.727], [3.142, 2.241, 17.583], [4.609, 6.672, 16.64], [-0.128, 3.755, 19.314], [1.532, 5.069, 14.059], [0.816, 0.986, 16.28]]}, "notes_on_the_results": {"known_limit": "Where our DFT code holds a lanthanide's 4f shell in the core, it uses pslibrary's PAW files with an added f projector. That projector was set by agreement with VASP, so a repeat in VASP isn't wholly independent. "}, "run_times": ["melt and quench of 2 cells with the learned potential PET-MAD, 64 runs (170 atoms): 2,067 to 5,485 s each on 4 vCPUs (AMD EPYC, Intel Xeon).", "r²SCAN relaxation in our DFT code, 127 runs (170 atoms): 118 to 1,572 s each on 16 vCPUs (AMD EPYC, Intel Xeon).", "HSE06 single point in our DFT code, 4 runs (170 atoms): 917 to 1,765 s each on 16 vCPUs (AMD EPYC, Intel Xeon)."]}